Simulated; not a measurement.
{"material": "amorphous SiO₂/largely crystalline HfO₂ with an oxide layer of Li", "family": "dipole layers between amorphous silica and largely crystalline hafnia", "design": {"dopant": "Li", "codopant": null, "share": 50}, "added_cations_1e14_per_cm2": {"Li": 7.26}, "method": "Learned potentials made this structure. NEP89 quenched the two films, and PET-MAD relaxed them, and then, with every mass set to 25 u, melted the middle of the stack at 5000 K, held it at 3200 K for 4.5 ps, cooled it to 1400 K in 9 ps and then to 100 K, and relaxed it. r²SCAN at 500 eV (PAW, Γ point, dipole correction) then relaxed it for up to 12 steps, towards 0.12 eV/Å. Atoms tagged 0 stayed where the potentials put them, and those tagged 2 moved as one body. The undoped stacks' and crystalline oxides' values were calculated beforehand in the DFT code, with the same PAW files. A threshold shift is the vacuum step of a blank, which is the same stack with a layer of HfO₂, less this stack's.", "check_against_measurements": "This method missed its check: for six elements, differences between mean shifts were 0.32 V off, where 0.25 was allowed and predicting no change gives 0.44. That supports a large change's direction, and not its size. The other quantities are unchecked. No measured shift was compared for Li.", "limits": "There is no silicon channel, gate metal or fixed charge, and the layer was put at the interface by hand. The potentials have no explicit long-range electrostatics. PET-MAD's energies favour large dipoles more than r²SCAN's do, so it probably exaggerates differences between layers. The slab's free faces can set its gap. The melt's height is fixed by an assumed volume for each oxide, which the added thickness mostly repeats.", "note": "This is one small glass. Its step scatters from glass to glass by 0.6 to 1.2 V, depending on the layer, so only the mean of many is a prediction. A state's shares are as the DFT code divides it among the atoms, and another division would give other shares.", "zero_of_the_shifts": "The blank only adds HfO₂ to HfO₂, which should shift nothing, yet its vacuum step lies 0.26 ± 0.05 V from that of the stack with no layer, for an unknown cause. So the zero of these shifts is unsure by about that much, and those from the blank were mostly more negative than the measured ones.", "threshold_shift_of_all_cells_V": {"mean": -0.852, "standard_error": 0.079, "cells": 126, "mean_from_the_stack_with_no_layer": -0.586}, "r2SCAN": {"vacuum_step_hafnia_less_silica_eV": -0.623, "slab_gap_eV": 4.33, "highest_filled_state_shares": {"O": 0.95, "Si": 0.0, "Hf": 0.05, "Li": 0.0}, "lowest_empty_state_shares": {"O": 0.52, "Si": 0.02, "Hf": 0.42, "Li": 0.03}, "threshold_shift_V": -0.743, "largest_force_left_eV_per_angstrom": 0.096, "dopants": {"Li": {"effective_coordination_number": 3.19, "oxygen_bond_angstrom": 1.972, "share_of_its_oxygens_on_Si": 0.48, "share_of_its_oxygens_on_Hf": 0.56}}, "Si_O_Si_bridges": 42, "oxygens_on_one_Si": 12, "O_O_bonds": 0}, "structure_from_the_learned_potentials": {"cell_angstrom": [10.5, 10.5, 28.0], "elements": "O O O O O Si Si O Si Si Si Si O O O O O O Si O O O Si O Si Si O Si Si O O O O O O Si O O O O Si O O O O Si Si Si O O O Si Si Si O O O O O O O Si O O O Si O O Si Si O O Hf O O O Hf Hf O O O O Hf O O Hf O O Hf O Hf O O O Hf O O O O O Hf Hf O O O O O O O Hf O O O O O O O Hf Hf Hf Hf O O O O O Hf O O Hf Hf O O Hf Hf O O Hf Hf O Hf Hf O O Li Li Li Li O Li Li Li O Li O O", "tags": "000111011101001011000011101100111010001100010100101011000010011110001111122112112121112111222211122221122222211211121122211122222212112112111221111111111111", "positions_angstrom": [[0.65, 7.372, 8.88], [7.923, 1.244, 9.109], [8.606, 9.774, 6.096], [2.319, 2.664, 13.071], [0.813, 9.249, 10.632], [8.002, 6.692, 10.213], [7.054, 9.508, 6.539], [7.019, 10.33, 14.741], [8.02, 2.849, 9.447], [5.829, 9.306, 14.259], [3.577, 5.791, 7.471], [2.928, 9.143, 13.929], [9.646, 9.429, 8.404], [1.666, 3.479, 5.544], [8.982, 7.981, 10.397], [0.365, 2.667, 7.642], [10.149, 4.094, 12.659], [0.83, 4.705, 10.329], [6.63, 6.561, 7.274], [2.725, 1.775, 7.166], [2.504, 6.864, 6.872], [7.392, 6.573, 8.719], [3.14, 2.243, 11.782], [2.851, 0.667, 11.251], [6.468, 6.911, 12.806], [6.426, 0.661, 8.846], [5.746, 0.612, 10.346], [9.958, 4.334, 11.11], [10.016, 9.482, 6.836], [9.395, 3.806, 5.771], [9.286, 2.989, 10.41], [8.869, 5.42, 10.616], [4.367, 9.974, 14.0], [0.58, 0.2, 6.652], [6.755, 6.75, 11.224], [1.262, 1.297, 7.655], [8.175, 3.65, 8.084], [7.003, 2.709, 5.845], [6.65, 3.082, 10.347], [2.955, 5.73, 11.522], [0.353, 3.848, 6.495], [1.536, 0.612, 9.084], [5.041, 6.431, 7.563], [4.757, 2.2, 12.157], [3.737, 4.37, 6.725], [3.453, 6.432, 12.87], [5.783, 1.675, 6.154], [3.136, 2.977, 6.16], [7.311, 1.518, 12.419], [4.432, 2.27, 5.427], [6.748, 6.63, 18.918], [7.929, 3.869, 6.498], [2.432, 4.79, 10.305], [1.311, 0.316, 10.662], [6.676, 9.743, 8.111], [6.801, 7.912, 6.369], [5.627, 1.62, 7.789], [6.175, 0.134, 5.712], [3.299, 10.188, 17.189], [0.434, 5.36, 7.112], [0.163, 8.031, 6.419], [10.289, 8.528, 9.606], [0.278, 1.165, 11.452], [5.035, 6.193, 13.113], [6.239, 8.553, 12.879], [0.928, 6.899, 7.325], [2.892, 5.455, 8.902], [7.207, 5.324, 6.387], [6.138, 1.914, 11.384], [2.933, 5.481, 15.739], [3.008, 3.276, 10.517], [3.196, 8.049, 12.736], [1.644, 0.374, 18.369], [1.482, 0.207, 20.56], [10.226, 8.312, 22.57], [8.354, 1.91, 16.537], [0.388, 10.463, 15.014], [3.229, 1.624, 21.044], [10.272, 6.727, 18.851], [5.288, 1.414, 16.68], [6.731, 0.254, 22.515], [5.946, 8.227, 15.442], [10.227, 6.872, 21.047], [2.469, 8.456, 15.294], [2.611, 5.864, 14.146], [7.876, 1.665, 14.489], [4.978, 7.987, 20.756], [8.55, 6.88, 16.639], [2.986, 8.176, 17.236], [10.324, 1.386, 18.784], [4.979, 9.46, 22.145], [8.49, 5.459, 20.561], [3.229, 0.255, 22.516], [8.476, 7.985, 20.759], [5.055, 0.016, 18.244], [7.148, 3.484, 14.669], [3.335, 1.346, 18.96], [6.725, 8.313, 22.573], [4.978, 2.738, 20.753], [6.73, 5.503, 22.516], [4.979, 4.21, 22.144], [1.252, 5.258, 18.491], [3.043, 6.491, 18.885], [10.232, 5.504, 22.52], [3.229, 5.505, 22.518], [3.23, 8.315, 22.571], [8.49, 0.207, 20.561], [1.481, 5.457, 20.561], [10.231, 0.253, 22.518], [10.276, 2.752, 17.168], [0.994, 1.14, 16.458], [8.479, 2.736, 20.758], [4.728, 8.431, 18.163], [1.268, 8.946, 18.004], [7.532, 4.594, 17.069], [1.478, 7.985, 20.76], [9.585, 9.24, 15.801], [4.947, 5.969, 18.344], [3.227, 6.875, 21.045], [6.726, 6.874, 21.047], [1.479, 9.46, 22.146], [9.838, 4.249, 18.451], [7.612, 6.352, 13.794], [1.664, 6.119, 16.651], [4.984, 0.211, 20.56], [10.231, 3.063, 22.568], [8.479, 9.459, 22.146], [6.727, 3.064, 22.569], [1.482, 2.736, 20.756], [1.481, 4.209, 22.145], [8.516, 5.784, 18.424], [3.231, 3.063, 22.57], [9.98, 4.113, 15.554], [6.505, 2.743, 17.375], [6.728, 1.626, 21.045], [1.608, 3.455, 17.833], [5.064, 4.056, 17.99], [8.482, 4.209, 22.145], [7.686, 8.721, 16.318], [6.641, 1.591, 18.937], [8.263, 5.034, 15.224], [10.23, 1.622, 21.044], [4.98, 5.46, 20.559], [9.762, 1.269, 14.095], [3.45, 2.961, 17.448], [9.015, 1.257, 11.377], [8.323, 0.456, 18.691], [0.446, 2.3, 12.834], [1.733, 10.151, 13.588], [0.955, 4.359, 13.974], [3.412, 2.608, 14.582], [10.469, 7.833, 17.152], [4.141, 6.351, 16.452], [4.389, 9.978, 11.378], [3.16, 3.925, 15.755], [7.075, 9.733, 17.8]]}, "structure_after_r2SCAN": {"cell_angstrom": [10.5, 10.5, 28.0], "elements": "O O O O O Si Si O Si Si Si Si O O O O O O Si O O O Si O Si Si O Si Si O O O O O O Si O O O O Si O O O O Si Si Si O O O Si Si Si O O O O O O O Si O O O Si O O Si Si O O Hf O O O Hf Hf O O O O Hf O O Hf O O Hf O Hf O O O Hf O O O O O Hf Hf O O O O O O O Hf O O O O O O O Hf Hf Hf Hf O O O O O Hf O O Hf Hf O O Hf Hf O O Hf Hf O Hf Hf O O Li Li Li Li O Li Li Li O Li O O", "tags": "000111011101001011000011101100111010001100010100101011000010011110001111122112112121112111222211122221122222211211121122211122222212112112111221111111111111", "positions_angstrom": [[0.65, 7.372, 8.88], [7.923, 1.244, 9.109], [8.606, 9.774, 6.096], [2.329, 2.654, 13.13], [0.776, 9.294, 10.643], [7.953, 6.746, 10.228], [7.054, 9.508, 6.539], [6.707, 10.553, 14.645], [7.985, 2.85, 9.439], [5.525, 9.533, 14.151], [3.577, 5.791, 7.471], [2.633, 9.319, 13.782], [9.646, 9.429, 8.404], [1.666, 3.479, 5.544], [8.983, 7.99, 10.394], [0.365, 2.667, 7.642], [10.197, 4.15, 12.613], [0.726, 4.737, 10.199], [6.63, 6.561, 7.274], [2.725, 1.775, 7.166], [2.504, 6.864, 6.872], [7.392, 6.573, 8.719], [3.1, 2.267, 11.807], [2.832, 0.691, 11.261], [6.254, 7.14, 12.718], [6.426, 0.661, 8.846], [5.721, 0.623, 10.33], [9.909, 4.38, 11.083], [10.016, 9.482, 6.836], [9.395, 3.806, 5.771], [9.209, 3.034, 10.435], [8.754, 5.459, 10.716], [4.061, 10.18, 13.847], [0.58, 0.2, 6.652], [6.662, 6.94, 11.171], [1.262, 1.297, 7.655], [8.175, 3.65, 8.084], [7.003, 2.709, 5.845], [6.578, 3.106, 10.262], [2.754, 5.825, 11.478], [0.353, 3.848, 6.495], [1.536, 0.612, 9.084], [5.041, 6.431, 7.563], [4.726, 2.254, 12.115], [3.737, 4.37, 6.725], [3.244, 6.586, 12.79], [5.783, 1.675, 6.154], [3.136, 2.977, 6.16], [7.262, 1.609, 12.358], [4.432, 2.27, 5.427], [6.413, 6.852, 18.827], [7.929, 3.869, 6.498], [2.33, 4.818, 10.281], [1.291, 0.36, 10.666], [6.676, 9.743, 8.111], [6.801, 7.912, 6.369], [5.627, 1.62, 7.789], [6.175, 0.134, 5.712], [2.975, 10.414, 17.092], [0.434, 5.36, 7.112], [0.163, 8.031, 6.419], [10.288, 8.539, 9.608], [0.281, 1.289, 11.39], [4.837, 6.386, 12.998], [5.945, 8.782, 12.758], [0.928, 6.899, 7.325], [2.892, 5.455, 8.902], [7.207, 5.324, 6.387], [6.085, 1.957, 11.323], [2.672, 5.681, 15.672], [2.912, 3.323, 10.564], [2.963, 8.196, 12.637], [1.31, 0.589, 18.286], [1.134, 0.441, 20.466], [9.878, 8.546, 22.476], [8.05, 2.131, 16.474], [0.174, 10.594, 14.989], [2.881, 1.858, 20.949], [9.919, 6.969, 18.752], [4.926, 1.68, 16.539], [6.382, 0.488, 22.421], [5.603, 8.453, 15.33], [9.879, 7.106, 20.952], [2.194, 8.686, 15.185], [2.404, 6.057, 14.077], [7.694, 1.843, 14.428], [4.629, 8.221, 20.662], [8.234, 7.106, 16.556], [2.681, 8.397, 17.135], [9.992, 1.619, 18.706], [4.63, 9.694, 22.051], [8.141, 5.692, 20.467], [2.88, 0.489, 22.422], [8.127, 8.218, 20.665], [4.711, 0.247, 18.152], [6.969, 3.673, 14.484], [2.995, 1.582, 18.858], [6.376, 8.547, 22.479], [4.63, 2.972, 20.659], [6.382, 5.737, 22.421], [4.63, 4.444, 22.05], [0.913, 5.516, 18.4], [2.702, 6.735, 18.793], [9.883, 5.738, 22.426], [2.88, 5.739, 22.424], [2.881, 8.548, 22.477], [8.141, 0.441, 20.467], [1.132, 5.691, 20.467], [9.882, 0.486, 22.424], [9.981, 2.979, 17.103], [0.691, 1.366, 16.4], [8.13, 2.97, 20.664], [4.402, 8.674, 18.089], [0.937, 9.172, 17.862], [7.192, 4.812, 16.945], [1.13, 8.219, 20.666], [9.246, 9.492, 15.723], [4.618, 6.177, 18.289], [2.879, 7.109, 20.951], [6.378, 7.108, 20.952], [1.13, 9.694, 22.052], [9.502, 4.483, 18.356], [7.377, 6.635, 13.754], [1.386, 6.328, 16.545], [4.635, 0.445, 20.466], [9.882, 3.297, 22.474], [8.131, 9.693, 22.051], [6.378, 3.298, 22.475], [1.133, 2.969, 20.662], [1.133, 4.443, 22.051], [8.176, 6.004, 18.328], [2.882, 3.297, 22.476], [9.699, 4.341, 15.486], [6.165, 2.962, 17.269], [6.379, 1.86, 20.951], [1.288, 3.711, 17.776], [4.747, 4.275, 17.929], [8.134, 4.443, 22.051], [7.349, 8.941, 16.215], [6.279, 1.816, 18.828], [7.985, 5.248, 15.143], [9.882, 1.856, 20.95], [4.631, 5.694, 20.465], [9.584, 1.41, 14.045], [3.112, 3.187, 17.422], [9.02, 1.358, 11.523], [7.996, 0.7, 18.572], [0.466, 2.381, 12.835], [1.389, 10.258, 13.436], [0.796, 4.512, 14.042], [3.363, 2.692, 14.69], [10.075, 8.089, 17.107], [3.864, 6.564, 16.383], [4.387, 9.966, 11.452], [2.866, 4.122, 15.695], [6.738, 9.969, 17.679]]}, "run_times": ["melt and quench of 2 cells with the learned potential PET-MAD, 64 runs (156 atoms): 1,979 to 5,468 s each on 4 vCPUs (AMD EPYC, Intel Xeon).", "r²SCAN relaxation, 126 runs (156 atoms): 79 to 797 s each on 16 vCPUs (AMD EPYC, Intel Xeon).", "HSE06 single point, 4 runs (156 atoms): 360 to 636 s each on 16 vCPUs (AMD EPYC, Intel Xeon)."]}